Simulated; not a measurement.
{"formula": "Pb2Al2Si2O9", "space_group": "Pbcn", "property": "elastic stiffness", "method": {"name": "r²SCAN, from the stresses under strains of about 1% with the atoms relaxed, at 0 K", "program": "dft", "known_error": "In our tests of r²SCAN on semiconductors and insulators without moments, the bulk modulus was typically 6% from the measured one (167 crystals), and the shear modulus 4%, mostly too high (57)."}, "notes": ["The constants are the independent ones, in Voigt's notation, with x along a and y in the plane of a and b.", "The first three moduli are a polycrystal's, as Hill's means of Reuss's and Voigt's bounds, and they give the sound speeds and the Debye temperature. The hydrostatic bulk modulus is a single crystal's, in the limit of zero pressure. The minimum conductivity is Cahill's estimate of what vibrations alone would carry in the same solid fully disordered, at high temperature, and isn't the crystal's.", "An elastically stable crystal can still have unstable vibrations.", "The values leave out spin–orbit coupling.", "The remaining notes are on the crystal's structure and ground state.", "The gap in r²SCAN is typically 20 to 30% too narrow, by our tests.", "With spin–orbit coupling a gap in r²SCAN is usually too narrow, so it needn't be nearer the real one than the gap without."], "caution": "The crystal's structure or ground state is in some doubt; see the notes after the results.", "structure": {"cell": {"a": 6.918, "b": 10.707, "c": 9.751}, "sites": [["Pb", "8d", 0.0536, 0.3043, 0.0491], ["Al", "4a", 0, 0, 0], ["Al", "4c", 0, 0.8537, 0.25], ["Si", "8d", 0.2168, 0.4116, 0.7484], ["O", "4c", 0, 0.5235, 0.25], ["O", "8d", 0.1088, 0.1415, 0.5772], ["O", "8d", 0.152, 0.007, 0.8365], ["O", "8d", 0.1846, 0.2736, 0.8161], ["O", "8d", 0.192, 0.1058, 0.096]], "relaxed_in": "r²SCAN", "starting_structure": "a measured one from the Crystallography Open Database"}, "values": {"bulk_modulus_GPa": 104, "shear_modulus_GPa": 68.3, "young_modulus_GPa": 168, "poisson_ratio": 0.23, "elastically_stable": true, "elastic_constants_GPa": {"C11": 177, "C12": 44.1, "C13": 58.0, "C22": 199, "C23": 71.9, "C33": 226, "C44": 75.0, "C55": 64.7, "C66": 60.7}, "density_g_per_cm3": 6.15, "hydrostatic_bulk_modulus_GPa": 103, "bulk_modulus_bounds_GPa": [103, 106], "shear_modulus_bounds_GPa": [67.9, 68.6], "universal_anisotropy_index": 0.07, "bulk_over_shear_modulus": 1.53, "young_moduli_along_x_y_z_GPa": [158, 172, 189], "linear_compressibilities_along_x_y_z_per_TPa": [4.06, 3.28, 2.34], "longitudinal_sound_speed_km_per_s": 5.64, "transverse_sound_speed_km_per_s": 3.33, "mean_sound_speed_km_per_s": 3.69, "debye_temperature_K": 480, "minimum_lattice_thermal_conductivity_W_per_m_K": 1.3}, "ground_state": {"method": "r²SCAN", "program": "dft", "energy_above_hull_meV_per_atom": 0, "magnetic_order": "none"}, "notes_on_the_results": {"notes": ["The remaining notes are on the crystal's structure and ground state.", "The ground state's band edges weren't searched for again with spin–orbit coupling, so its gap with that may be too wide."]}, "run_times": {"this_property": ["r²SCAN relaxation in a fixed cell for the elastic constants, 7 runs (60 atoms, 24 k-points): from 24 s (2 steps) to 97 s (5 steps) on 16 vCPUs (Intel Xeon), summing to 6.1 min."]}}